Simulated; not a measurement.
{"formula": "K2Os3NbO12", "space_group": "C2", "property": "magnetic ground state among collinear orders", "method": {"name": "r²SCAN", "program": "dft", "known_error": "On insulators without a U in our tests, it told rightly whether a magnet has a net moment or is an antiferromagnet in 124 of 135, missed measured ordered moments by 0.4 μB on average, and gave an order to 9 of 22 that really have none. Its competing phases and elements may have used any of our builds. Put on one zero, their energies agreed within 0.13 meV per atom in nine of ten, but about one magnetic run in fifty ended in another state."}, "notes": ["The moments are spins alone, and a site's is that within a sphere whose radius is about 0.4 of its atom's shortest bond. That holds only a third to three quarters of a 4d or 5d ion's spin.", "A label such as Os1 counts that element's sites, in the structure's order.", "The values with spin–orbit coupling rest on a further run, with no atom moved and the spins started along c. All the others leave it out.", "The magnetic orders were compared without spin–orbit coupling, which is strong on Os, and can change which is lowest."], "caution": "Some of these results are doubtful; see the notes after them.", "values": {"magnetic_order": "antiferromagnetic", "kind_of_order_is_decided_in_this_method": true, "net_moment_μB_per_formula_unit": 0.0, "site_moments_μB": {"Os1": [0.94, -0.94], "Os2": [0.58, -0.58], "O2": [0.04, -0.04], "O3": [0.09, -0.09], "O1": [0.15, -0.15]}, "with_spin_orbit": {"sizes_of_spin_moments_μB": {"Os": {"from": 0.54, "to": 0.87}, "O": {"from": 0.0, "to": 0.14}}}, "without_it_on_the_same_k_points": {"sizes_of_spin_moments_μB": {"Os": {"from": 0.58, "to": 0.94}, "O": {"from": 0.0, "to": 0.15}}}, "list_of_orders": [{"order": "spins opposed in 1/3 of the Os–Os pairs at 3.58 Å, 2/3 at 6.19 Å and 1/3 at 6.34 Å (0.9 μB on Os)", "energy_meV_per_magnetic_atom": -9.0}, {"order": "spins opposed in none of the Os–Os pairs at 3.58 Å, none at 6.19 Å and all at 6.34 Å (0.9 μB on Os)", "energy_meV_per_magnetic_atom": -6.4}, {"order": "spins opposed in 2/3 of the Os–Os pairs at 3.58 Å, 1/3 at 6.19 Å and 1/3 at 6.34 Å", "energy_meV_per_magnetic_atom": -1.7}, {"order": "parallel spins (1.0 μB on Os)", "energy_meV_per_magnetic_atom": 0}, {"order": "the ground state's order (spins opposed in 2/3 of the Os–Os pairs at 3.58 Å, 1/3 at 6.19 Å and 2/3 at 6.34 Å)", "energy_meV_per_magnetic_atom": 3.1}]}, "structure": {"cell": {"a": 12.341, "b": 7.194, "c": 7.26, "beta": 124.25}, "sites": [["K", "4c", 0.109, 0, 0.3547], ["Os", "2a", 0, 0.4257, 0], ["Os", "4c", 0.2424, 0.1771, 0.9812], ["Nb", "2b", 0, 0.4561, 0.5], ["O", "4c", 0.0674, 0.4193, 0.3127], ["O", "4c", 0.1163, 0.2215, 0.0466], ["O", "4c", 0.1226, 0.2214, 0.6814], ["O", "4c", 0.1241, 0.6085, 0.0543], ["O", "4c", 0.1311, 0.6229, 0.6953], ["O", "4c", 0.1905, 0.9215, 0.9527]], "relaxed_in": "r²SCAN", "starting_structure": "a calculated one from the Alexandria database"}, "ground_state": {"method": "r²SCAN", "program": "dft", "energy_above_hull_meV_per_atom": 39}, "notes_on_the_results": {"notes": ["By their coarse meshes of k-points, the list's energies can be several meV off.", "The crystal's relaxation began in space group R-3m with 18 atoms in the primitive cell, and didn't keep that symmetry.", "Spins are parallel out to 3.55 Å, and opposed in all of the Os1–Os2 pairs at 3.59 Å and in all of the Os2–Os2 pairs at 3.60 Å. The pairs that O bridges at over 140° are Os–O–Os at 3.60 Å (142 to 146°), all opposed.", "This is the lowest state found from 12 collinear starts. The list's distances and energies, per Os, are from rougher runs with fewer k-points, on the structure relaxed from parallel spins. With the two compared states relaxed and with the full k-points, this state lies 67 meV per Os below parallel spins. The order that is lowest in the list ends 9.8 meV per Os above this one. The list leaves out further states, from +5.7 up.", "This order ends lower than in the list, after a relaxation that shifts atoms by up to 0.52 Å.", "This order's structure is far from that of the state with which it's compared, and no relaxation from it ended with parallel spins, so their difference needn't be a coupling of the spins.", "Without a U, the gap in r²SCAN of a compound with moments on an open d shell can be several times too narrow."]}}